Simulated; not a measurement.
{"film": "amorphous Ga–Zn oxide (Ga:Zn = 1:1)", "defect": "none", "method": "Plane-wave PAW DFT in VASP 6.6.1, with the potentials In_d, Ga_d_GW, Zn, O and H, at 450 eV, in a periodic amorphous cell of about 72 metal atoms, made self-consistent at the one k-point (¼, ¼, ¼). Each run begins with a rough one in PBEsol, which in a charged cell gives a BRMIX warning, as it starts from neutral atoms. Every run is a single point at a structure that r²SCAN relaxed in our DFT code, in a cell that a learned potential had quenched. r²SCAN and LAK are meta-GGAs, and HSE06 is a screened hybrid. A quadrupole coupling, as NMR sees it, is C_Q = eQV_zz/h, where V_zz is the largest principal value in size of the electric field gradient at the nucleus, with the atoms at rest and no spin. η is that tensor's asymmetry, from 0 to 1, and near 1 the sign of C_Q means little. Q is 2.85783 for ²H, −25.58 for ¹⁷O, 772 for ¹¹⁵In, 107 for ⁷¹Ga and 122 for ⁶⁷Zn, in mb (Pyykkö, Mol. Phys. 116, 1328, 2018), the last good to 8%. The cores are frozen, so their polarisation is left out. Semicore r²SCAN frees the s and p shells under the metals' d shells, with their _sv_GW potentials at 520 eV. In, Ga and Zn count as bonded to O within 2.65, 2.35 and 2.5 Å, and to H within 2.45, 2.2 and 2.25, and H to O within 1.3.", "film's_making": "The film is modelled by 8 cubic, periodic and stoichiometric cells of 162 atoms, with no surface and no hydrogen of their own. A learned potential cooled each from a melt, at 10 K/ps from 1,900 to 700 K, at no pressure. r²SCAN relaxed the cells to zero pressure, though a cube keeps a shear stress of about 1 GPa, and aged them: it put a vacancy (neutral, and +2) or a proton at each O, or a hydride beside each metal atom, relaxed, undid that and relaxed again, and kept any form that was over 0.04 eV lower with no O–O or metal–metal bond. A wider search can still find lower ones. A sputtered or ALD film isn't made so, and its structure may differ.", "known_errors": "Against PySCF's r²SCAN with all electrons in 11 small molecules, the gradients at In, Ga and Zn were on average 10 to 12% too small with the usual potentials, and 2 to 4% with semicore ones, which free the next s and p shells. With either they were about 4% too small at O, and 3% too large at H. In four cells of amorphous InGaZnO₄, semicore potentials raised In's by 10%, Ga's by 9% and Zn's by 4%. No value here is corrected for that. In five defects' cells with the usual potentials, a cutoff of 600 eV or four k-points moved an element's in r²SCAN by under 1% on average. No larger cell was tried, and no second code has repeated a film.", "lab_check": "Against seven measured couplings of Zn, Ga and O in crystalline oxides and hydroxides, r²SCAN's median miss was 20%, which misses our bar of 15%, LAK's 20% and HSE06's 18%. r²SCAN's were 20 to 26% too small at three Ga, 43% at the one Zn, and up to 17% too large at three O. With semicore potentials, which we tried afterwards, its median miss was 18%. We found none at In or H, or in a film.", "series": "Quadrupole couplings: perfect cells of amorphous Ga–Zn oxide (Ga:Zn = 1:1)", "cell": {"name": "cell 2", "atoms": "Ga36 Zn36 O90", "side_Å": 12.53, "film's_density_g/cm³": 5.17}, "⁷¹Ga": {"columns": "the atom (and its neighbours), its shortest and longest bonds in Å, C_Q in MHz in r²SCAN, LAK, HSE06 and semicore r²SCAN, and η in r²SCAN", "rows": ["0 (4 O) 1.84 1.92 19.4 19.3 20.1 21.5 0.64", "1 (4 O) 1.81 1.91 16.4 16.3 16.8 17.6 0.85", "2 (4 O) 1.86 1.87 -7.9 -8.0 -8.3 -9.1 0.76", "3 (4 O) 1.80 1.93 18.8 19.0 19.8 20.5 0.72", "4 (5 O) 1.84 2.14 -13.3 -13.5 -13.9 -14.8 0.83", "5 (4 O) 1.80 1.92 -12.5 -12.4 -13.2 -13.7 0.88", "6 (5 O) 1.86 2.11 -15.0 -15.2 -15.9 -16.4 0.32", "7 (4 O) 1.84 1.89 12.5 12.6 13.2 13.9 0.20", "8 (5 O) 1.86 2.06 24.0 24.0 24.7 26.9 0.09", "9 (5 O) 1.87 2.09 -24.0 -24.3 -24.7 -25.9 0.21", "10 (4 O) 1.81 1.87 22.2 22.2 23.0 24.5 0.30", "11 (4 O) 1.83 1.88 13.6 13.7 14.3 15.6 0.12", "12 (5 O) 1.87 2.00 18.6 18.7 19.1 19.9 0.48", "13 (5 O) 1.91 2.01 -20.5 -20.6 -21.3 -22.4 0.23", "14 (4 O) 1.81 1.88 14.5 14.7 14.9 15.4 0.64", "15 (5 O) 1.85 1.97 23.3 23.4 24.2 25.6 0.20", "16 (4 O) 1.80 1.91 -21.2 -21.3 -22.3 -23.5 0.34", "17 (4 O) 1.77 1.90 -16.7 -16.9 -17.7 -18.4 0.32", "18 (4 O) 1.81 1.90 24.5 24.5 25.4 26.4 0.47", "19 (4 O) 1.80 1.86 9.5 9.5 9.8 11.0 0.40", "20 (4 O) 1.84 1.98 24.5 24.9 25.4 26.3 0.34", "21 (4 O) 1.84 1.89 -16.5 -16.3 -17.3 -18.2 0.44", "22 (5 O) 1.88 2.02 12.6 12.6 12.9 14.1 0.96", "23 (4 O) 1.79 1.85 -15.8 -15.9 -16.7 -18.1 0.71", "24 (4 O) 1.83 1.87 -13.5 -13.5 -14.2 -14.6 0.84", "25 (4 O) 1.81 1.89 18.0 18.2 18.8 19.7 0.82", "26 (4 O) 1.82 1.88 14.1 14.1 14.6 15.3 0.63", "27 (4 O) 1.83 1.92 18.6 18.6 19.2 20.4 0.53", "28 (4 O) 1.76 1.96 26.8 27.0 28.0 29.0 0.66", "29 (5 O) 1.89 2.01 22.8 22.8 23.4 25.1 0.22", "30 (4 O) 1.81 1.95 -16.3 -16.3 -16.9 -17.5 0.91", "31 (4 O) 1.83 1.86 12.4 12.5 -12.9 13.4 0.99", "32 (4 O) 1.83 1.87 -6.6 -6.6 -6.8 -7.5 0.92", "33 (4 O) 1.82 1.91 -16.6 -16.8 -17.2 -18.0 0.44", "34 (4 O) 1.83 1.92 -7.3 -7.4 -7.7 -7.4 0.68", "35 (4 O) 1.80 1.90 14.5 14.6 15.2 15.5 0.65"], "mean_size_of_C_Q_MHz": {"all": {"r²SCAN": 16.8, "LAK": 16.9, "HSE06": 17.5, "semicore r²SCAN": 18.4}, "the 27 with 4 O": {"r²SCAN": 16.0, "LAK": 16.0, "HSE06": 16.7, "semicore r²SCAN": 17.5}, "the 9 with 5 O": {"r²SCAN": 19.4, "LAK": 19.5, "HSE06": 20.0, "semicore r²SCAN": 21.2}}}, "⁶⁷Zn": {"columns": "the atom (and its neighbours), its shortest and longest bonds in Å, C_Q in MHz in r²SCAN, LAK, HSE06 and semicore r²SCAN, and η in r²SCAN", "rows": ["36 (5 O) 1.94 2.19 9.1 9.3 9.5 9.3 0.42", "37 (4 O) 1.91 2.02 20.7 21.1 21.1 21.7 0.49", "38 (4 O) 1.90 2.22 28.6 29.2 -29.8 -30.2 0.98", "39 (5 O) 1.92 2.38 -25.1 -25.5 -25.9 -25.0 0.85", "40 (4 O) 1.91 2.06 -21.0 -21.3 -22.0 -22.8 0.94", "41 (4 O) 1.92 2.25 29.7 30.2 30.0 31.0 0.44", "42 (4 O) 1.89 2.11 19.4 19.7 19.9 19.9 0.41", "43 (4 O) 1.90 2.08 -23.9 -24.0 -25.0 -24.7 0.93", "44 (4 O) 1.87 2.11 -24.9 -25.1 -26.0 -26.3 0.61", "45 (4 O) 1.97 2.03 10.7 11.0 11.0 11.0 0.21", "46 (4 O) 1.96 2.10 15.8 16.2 16.0 15.9 0.50", "47 (4 O) 1.93 2.20 23.6 24.2 24.1 25.1 0.38", "48 (4 O) 1.84 2.33 -38.3 -38.3 -40.6 -39.6 0.57", "49 (4 O) 1.93 1.98 -6.9 -7.0 -7.2 -7.0 0.79", "50 (3 O) 1.88 1.99 43.9 44.6 44.8 46.5 0.55", "51 (4 O) 1.92 2.02 -12.2 -12.3 -12.5 -12.1 0.67", "52 (4 O) 1.93 2.01 -13.8 -14.0 -14.5 -13.9 0.62", "53 (4 O) 1.87 2.10 -30.8 -31.1 -32.2 -32.5 0.31", "54 (4 O) 1.88 2.01 -19.3 -19.4 -20.2 -20.6 0.62", "55 (4 O) 1.92 2.32 37.6 38.3 38.2 39.1 0.51", "56 (4 O) 1.95 2.08 30.7 31.5 31.1 32.2 0.26", "57 (5 O) 2.03 2.21 13.0 13.4 13.1 13.9 0.58", "58 (4 O) 1.95 2.08 -21.9 -22.3 -22.7 -22.7 0.97", "59 (5 O) 1.94 2.33 34.7 35.3 35.1 36.2 0.54", "60 (4 O) 1.88 2.07 -22.9 -23.2 -23.9 -23.5 0.31", "61 (4 O) 1.92 2.12 -23.2 -23.6 -24.0 -24.2 0.90", "62 (4 O) 1.93 2.04 13.2 13.5 13.4 13.6 0.40", "63 (4 O) 1.89 2.12 -17.5 -17.7 -18.0 -18.3 0.46", "64 (4 O) 1.95 2.11 -22.5 -22.8 -23.4 -23.9 0.74", "65 (4 O) 1.93 2.14 24.1 24.6 24.5 24.8 0.56", "66 (4 O) 1.90 2.06 21.7 22.0 22.2 22.2 0.84", "67 (4 O) 1.87 2.07 -22.9 -23.1 -23.9 -24.0 0.67", "68 (5 O) 1.97 2.24 23.3 23.9 23.4 24.5 0.24", "69 (4 O) 1.94 2.18 24.9 25.5 25.7 25.4 0.51", "70 (4 O) 1.89 2.01 17.1 17.4 17.5 17.7 0.65", "71 (4 O) 1.92 2.10 19.2 19.4 19.6 20.1 0.59"], "mean_size_of_C_Q_MHz": {"all": {"r²SCAN": 22.4, "LAK": 22.8, "HSE06": 23.1, "semicore r²SCAN": 23.4}, "the 30 with 4 O": {"r²SCAN": 22.0, "LAK": 22.3, "HSE06": 22.7, "semicore r²SCAN": 22.9}, "the 5 with 5 O": {"r²SCAN": 21.0, "LAK": 21.5, "HSE06": 21.4, "semicore r²SCAN": 21.8}}}, "¹⁷O": {"columns": "the atom (and its neighbours), its shortest and longest bonds in Å, C_Q in MHz in r²SCAN, LAK, HSE06 and semicore r²SCAN, and η in r²SCAN", "rows": ["72 (Ga2Zn) 1.84 1.98 4.50 4.25 4.65 4.51 0.17", "73 (Zn4) 1.96 2.09 0.96 0.97 0.94 0.97 0.88", "74 (Ga2Zn) 1.84 2.12 5.78 5.44 5.95 5.80 0.55", "75 (GaZn2) 1.86 1.98 5.30 5.05 5.40 5.32 0.12", "76 (GaZn3) 1.87 2.11 3.87 3.60 4.02 3.86 0.95", "77 (Ga2Zn2) 1.84 2.18 3.40 3.23 3.54 3.40 0.65", "78 (Ga2Zn) 1.83 2.03 4.70 4.49 4.81 4.71 0.91", "79 (GaZn3) 1.84 2.14 2.49 2.40 2.57 2.49 0.79", "80 (Ga2Zn) 1.86 1.96 4.87 4.59 5.03 4.89 0.71", "81 (Ga3Zn) 1.89 2.01 2.77 2.70 2.83 2.78 0.84", "82 (GaZn2) 1.83 1.97 4.43 4.17 4.58 4.43 0.85", "83 (Ga2Zn2) 1.87 2.10 3.03 2.88 3.12 3.03 0.72", "84 (Ga2Zn) 1.83 1.99 -4.69 -4.44 -4.88 -4.71 0.76", "85 (Ga2Zn2) 1.92 2.04 2.90 2.85 2.95 2.92 0.73", "86 (Zn3) 1.84 1.91 4.97 4.67 5.09 4.98 0.08", "87 (Ga3) 1.82 1.88 6.10 5.67 6.33 6.12 0.34", "88 (Ga2Zn) 1.89 1.95 3.74 3.47 3.85 3.75 0.60", "89 (Ga2Zn2) 1.85 2.12 2.25 2.10 2.37 2.27 0.61", "90 (Ga2Zn) 1.85 1.96 4.65 4.34 4.85 4.65 0.45", "91 (Ga2Zn) 1.82 1.98 4.44 4.17 4.58 4.45 0.55", "92 (GaZn2) 1.83 1.93 5.02 4.64 5.20 5.02 0.56", "93 (GaZn3) 1.91 2.19 4.65 4.42 4.79 4.65 0.28", "94 (Ga2Zn2) 1.86 2.22 -3.39 -3.21 -3.55 -3.40 0.82", "95 (Ga3) 1.82 1.90 5.97 5.61 6.16 5.99 0.41", "96 (GaZn2) 1.81 1.92 4.44 4.15 4.60 4.44 0.92", "97 (Ga2Zn) 1.83 2.01 6.10 5.71 6.26 6.11 0.72", "98 (Ga2Zn2) 1.90 2.11 1.80 1.77 1.85 1.81 0.61", "99 (Ga2Zn) 1.83 2.02 4.53 4.34 4.63 4.53 0.19", "100 (GaZn2) 1.80 1.95 4.29 3.98 4.45 4.29 0.48", "101 (GaZn3) 1.86 2.19 2.87 2.64 2.97 2.86 0.67", "102 (Ga3) 1.85 1.87 4.82 4.49 5.04 4.83 0.65", "103 (GaZn2) 1.83 1.95 3.67 3.45 3.80 3.67 0.61", "104 (Ga2Zn2) 1.86 2.32 -3.33 -3.16 -3.49 -3.36 0.99", "105 (GaZn3) 1.93 2.06 2.23 2.16 2.26 2.23 0.81", "106 (Ga3) 1.85 2.01 6.07 5.82 6.18 6.08 0.39", "107 (Ga2Zn) 1.84 2.06 -3.07 -2.87 -3.24 -3.10 0.55", "108 (Ga2Zn2) 1.85 2.11 1.86 1.75 1.99 1.88 0.34", "109 (Ga3) 1.84 1.96 3.88 3.68 4.00 3.89 0.58", "110 (Ga2Zn) 1.83 1.98 3.93 3.77 4.04 3.94 0.52", "111 (Ga2Zn) 1.85 2.05 5.49 5.14 5.64 5.50 0.33", "112 (Ga3) 1.83 2.00 -2.61 -2.43 -2.71 -2.62 0.62", "113 (GaZn2) 1.80 1.93 5.35 5.00 5.52 5.35 0.46", "114 (GaZn2) 1.85 2.04 4.24 4.06 4.36 4.25 0.88", "115 (Ga2Zn) 1.86 1.93 4.81 4.40 5.04 4.82 0.45", "116 (Ga2Zn) 1.86 1.99 4.89 4.62 5.07 4.89 0.28", "117 (Ga2Zn) 1.84 2.02 5.33 4.96 5.53 5.34 0.85", "118 (Ga3) 1.84 1.89 6.12 5.74 6.34 6.14 0.15", "119 (Ga2Zn) 1.87 1.92 4.42 4.22 4.53 4.43 0.24", "120 (Ga2Zn2) 1.91 2.25 2.39 2.27 2.50 2.40 0.46", "121 (Ga2Zn2) 1.87 2.26 -4.02 -3.92 -4.12 -4.04 0.70", "122 (Ga3) 1.90 1.95 6.07 5.67 6.30 6.08 0.38", "123 (Ga2Zn) 1.87 1.96 4.81 4.47 4.99 4.82 0.48", "124 (Ga2Zn) 1.81 1.96 5.06 4.68 5.26 5.07 0.43", "125 (Ga3Zn) 1.96 2.09 2.19 2.14 2.22 2.20 0.39", "126 (GaZn3) 1.86 2.11 2.89 2.78 2.96 2.90 0.72", "127 (GaZn2) 1.79 1.95 -4.73 -4.48 -4.87 -4.74 0.90", "128 (GaZn2) 1.85 1.97 5.79 5.32 5.95 5.80 0.83", "129 (Ga2Zn) 1.82 1.98 5.50 5.23 5.66 5.51 0.43", "130 (Ga2Zn) 1.81 1.94 5.72 5.39 5.89 5.73 0.47", "131 (Ga3) 1.80 1.88 4.58 4.32 4.76 4.60 0.39", "132 (Zn4) 1.92 2.21 3.38 3.19 3.50 3.38 0.68", "133 (GaZn2) 1.81 1.99 4.82 4.34 5.03 4.82 0.80", "134 (Ga2Zn) 1.82 1.96 5.01 4.62 5.21 5.02 0.62", "135 (GaZn3) 1.84 2.12 -3.80 -3.66 -3.93 -3.81 0.63", "136 (Ga2Zn) 1.82 2.00 4.72 4.42 4.93 4.73 0.76", "137 (GaZn3) 1.90 2.24 3.35 3.19 3.45 3.34 0.63", "138 (Ga2Zn) 1.85 2.10 5.33 4.92 5.55 5.35 0.50", "139 (Ga2Zn) 1.84 1.95 4.83 4.60 4.98 4.83 0.69", "140 (Ga3) 1.84 2.01 5.96 5.66 6.12 5.98 0.24", "141 (GaZn2) 1.80 1.96 -4.39 -4.16 -4.55 -4.41 1.00", "142 (GaZn3) 1.83 2.20 -1.40 -1.30 -1.52 -1.41 0.79", "143 (Ga2Zn) 1.84 1.95 5.87 5.51 6.04 5.88 0.06", "144 (Ga3) 1.86 1.93 5.27 5.03 5.40 5.28 0.18", "145 (Zn4) 1.94 2.11 -2.80 -2.68 -2.86 -2.79 0.42", "146 (Ga2Zn) 1.81 1.99 6.07 5.70 6.24 6.09 0.35", "147 (GaZn2) 1.80 2.03 5.01 4.61 5.21 5.02 0.35", "148 (Ga4) 1.92 2.14 3.42 3.28 3.50 3.42 0.46", "149 (Ga2Zn) 1.86 1.92 5.23 4.94 5.38 5.24 0.84", "150 (GaZn3) 1.87 2.33 3.63 3.37 3.78 3.63 0.91", "151 (Ga2Zn2) 1.83 2.38 3.62 3.38 3.75 3.62 0.60", "152 (Zn4) 1.93 2.01 1.71 1.54 1.78 1.71 0.89", "153 (GaZn2) 1.77 2.06 -4.41 -4.19 -4.57 -4.42 0.85", "154 (GaZn2) 1.85 1.94 5.15 4.87 5.31 5.16 0.22", "155 (GaZn2) 1.76 1.97 4.35 3.95 4.54 4.35 0.41", "156 (GaZn3) 1.82 2.33 3.42 3.25 3.51 3.42 0.97", "157 (GaZn3) 1.81 2.08 3.08 2.90 3.20 3.08 0.88", "158 (GaZn2) 1.86 1.93 4.68 4.41 4.86 4.69 0.61", "159 (GaZn2) 1.83 1.96 5.49 5.24 5.59 5.50 0.54", "160 (Ga2Zn) 1.87 1.89 4.93 4.64 5.09 4.95 0.10", "161 (Zn4) 1.92 2.04 3.07 2.90 3.17 3.07 0.18"], "mean_size_of_C_Q_MHz": {"all": {"r²SCAN": 4.23, "LAK": 3.99, "HSE06": 4.37, "semicore r²SCAN": 4.24}, "the 59 with 3 metals": {"r²SCAN": 4.93, "LAK": 4.63, "HSE06": 5.1, "semicore r²SCAN": 4.94}, "the 31 with 4 metals": {"r²SCAN": 2.9, "LAK": 2.76, "HSE06": 3.0, "semicore r²SCAN": 2.91}}}, "run_times": ["r²SCAN ground state, with core levels and field gradients, in VASP (162 atoms): 400 s on 16 vCPUs (Intel Xeon).", "LAK ground state, with core levels and field gradients, in VASP (162 atoms): 536 s on 16 vCPUs (Intel Xeon).", "HSE06 ground state, with core levels and field gradients, in VASP (162 atoms): 2,630 s on 16 vCPUs (AMD EPYC).", "semicore r²SCAN ground state, with core levels and field gradients, in VASP (162 atoms): 2,856 s on 16 vCPUs (AMD EPYC)."]}